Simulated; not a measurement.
{"formula": "Ti3V2Ga3", "space_group": "Immm", "property": "plasma frequency and Fermi velocity", "method": {"name": "r²SCAN", "program": "The DFT code and BoltzTraP2 26.3.1", "known_error": "In our tests on 28 metals, its plasma frequencies missed the measured ones by 13% in the median and were mostly too high, most of all in the magnets Fe and FeSn, at 1.7 and 2.6 times the measured."}, "notes": ["BoltzTraP2 interpolated the bands from 418 irreducible k-points. The sums over the Fermi surface are at 300 K, without spin–orbit coupling. The plasma frequency is Drude's, unscreened. All electrons are taken to have one mean free path λ, which isn't calculated. Correlations that make electrons heavier are left out.", "These are the figures of the magnetic order that is given, and can change much with that order.", "The remaining notes are on the crystal's structure and ground state.", "r²SCAN can give a metal moments that are too large, or that the real one lacks, and can choose the wrong order."], "structure": {"cell": {"a": 3.241, "b": 4.274, "c": 17.581}, "sites": [["Ti", "2a", 0, 0, 0], ["Ti", "4j", 0.5, 0, 0.3765], ["V", "4i", 0, 0, 0.257], ["Ga", "2c", 0.5, 0.5, 0], ["Ga", "4j", 0.5, 0, 0.1405]], "relaxed_in": "r²SCAN", "starting_structure": "a calculated one from the Alexandria database"}, "values": {"plasma_frequency_eV": 2.0, "rms_fermi_velocity_1e5_m_per_s": 2.18, "resistivity_times_mean_free_path_1e-16_ohm_m2": 30.4, "lowest_plasma_frequency_eV": 1.24, "highest_plasma_frequency_eV": 2.66, "resistivity_times_mean_free_path_along_best_axis_1e-16_ohm_m2": 18.5, "resistivity_times_mean_free_path_along_worst_axis_1e-16_ohm_m2": 69.6}, "ground_state": {"method": "r²SCAN", "program": "dft", "energy_above_hull_meV_per_atom": 62, "magnetic_order": "antiferromagnetic"}, "notes_on_the_results": {"notes": ["The plasma frequency is 2.66 eV along a, 1.84 along b and 1.24 along c, with a root mean square of 2.00. On their own k-mesh, these sums have 0.49 states per eV and atom at the Fermi level.", "The resistivity times λ is 18.5 × 10⁻¹⁶ Ω m² along a, 33.2 along b and 69.6 along c, with a harmonic mean of 30.4.", "The remaining notes are on the crystal's structure and ground state.", "The crystal lies 62 meV per atom above another structure of this formula, one built by analogy with a form of Ti₃V₂Si₃, in space group P6_3/mcm."]}, "run_times": {"this_property": ["r²SCAN single point with band energies, 5 runs (16 atoms, 360 k-points, spin-polarised): from 45 s (bands at 72 k-points) to 84 s (bands at 320 k-points) on 16 vCPUs (AMD EPYC), summing to 5.2 min.", "BoltzTraP2, band interpolation and Boltzmann transport, 3 runs (16 atoms, 22 bands): from 7 s (72 irreducible k-points) to 9 s (418 irreducible k-points) on 4 vCPUs (AMD EPYC), summing to 23 s.", "Together these used 84 vCPU-minutes."]}}